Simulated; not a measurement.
{"formula": "CsTlGeSeS2", "space_group": "C2/m", "property": "orbital make-up of the electronic states", "method": {"name": "r²SCAN+rVV10, with Löwdin's projections of the states", "program": "our DFT code", "known_error": "In our tests on 61 crystals, our DFT code and VASP agreed within 0.05 eV on a centre and 1 point on a share nine times in ten, but another choice of orbitals often changes a share by 10 to 60% of itself, and typically moves a centre by 0.1 eV, or by 0.3 for an early metal's d and 0.7 for a metal's p."}, "notes": ["Our DFT code projects the states on free atoms' orbitals, made orthogonal by Löwdin's method, and our own script averages over energy, so counts and shares are approximate.", "A shell's centre is the mean energy of the middle 80% of its filled states, over all its element's atoms, and its marks are the means around their 10% and 90% points. Its count includes its share of the bonds, so a formally empty shell has one too.", "Energies are from the valence-band top, and states are counted down to −17 eV. A shell may have gaps between its marks, so its centre is a mean and needn't be a level. Weight in a distant band can pull a mark far out, and the centre too.", "The shares of the highest filled and the lowest empty state are means over any states that are degenerate with them. Those within 0.3 eV can differ, since a flatter band nearby can outweigh that state.", "The rest of the states lies in shells that aren't named, such as most elements' outer s, or in no orbital, as between the atoms. Most metals' empty p shells aren't projected on, so their neighbours' counts and shares take in part of that weight.", "The empty d shell of Cs isn't projected on, so the other atoms' shares take in part of that weight.", "These states are calculated without spin–orbit coupling, which would split Cs 5p, Se 4p and Tl 6p.", "The remaining notes are on the crystal's structure and ground state.", "The gap in r²SCAN+rVV10 is typically 20 to 30% too narrow, by our tests."], "structure": {"cell": {"a": 13.575, "b": 6.908, "c": 9.971, "beta": 127.42}, "sites": [["Cs", "4i", 0.2142, 0, 0.843], ["Tl", "4i", 0.4074, 0, 0.6178], ["Ge", "4i", 0.1185, 0, 0.1889], ["Se", "4i", 0.1172, 0, 0.4189], ["S", "4g", 0, 0.2415, 0], ["S", "4i", 0.3044, 0, 0.2578]], "relaxed_in": "r²SCAN+rVV10", "starting_structure": "a calculated one from the Open Quantum Materials Database"}, "values": {"filled_shells": {"Cs 5p": {"electrons_per_atom": 6.0, "centre_eV": -7.85, "lower_mark_eV": -8.1, "upper_mark_eV": -7.4}, "Tl 6s": {"electrons_per_atom": 1.9, "centre_eV": -3.94, "lower_mark_eV": -5.2, "upper_mark_eV": -0.4}, "Tl 6p": {"electrons_per_atom": 1.0, "centre_eV": null, "lower_mark_eV": null, "upper_mark_eV": -0.6}, "Ge 4s": {"electrons_per_atom": 1.2, "centre_eV": -9.71, "lower_mark_eV": -14.5, "upper_mark_eV": -6.3}, "Ge 4p": {"electrons_per_atom": 2.2, "centre_eV": null, "lower_mark_eV": null, "upper_mark_eV": -2.6}, "Se 4p": {"electrons_per_atom": 4.6, "centre_eV": -1.48, "lower_mark_eV": -4.7, "upper_mark_eV": -0.3}, "S 3p": {"electrons_per_atom": 4.7, "centre_eV": -2.2, "lower_mark_eV": -5.6, "upper_mark_eV": -0.8}}, "shares_within_0.3_eV_of_the_valence_band_top_percent": {"Se 4p": 59, "Tl 6s": 18, "S 3p": 13, "Tl 6p": 5, "Ge 4p": 1, "the rest": 3}, "shares_within_0.3_eV_of_the_conduction_band_bottom_percent": {"S 3p": 30, "Ge 4s": 26, "Tl 6p": 18, "Se 4p": 10, "Ge 4p": 5, "Tl 6s": 1, "the rest": 10}, "shares_of_the_highest_filled_state_percent": {"Se 4p": 56, "Tl 6s": 22, "S 3p": 14, "Tl 6p": 4, "Ge 4p": 1, "Ge 4s": 1, "the rest": 2}, "shares_of_the_lowest_empty_state_percent": {"S 3p": 30, "Ge 4s": 26, "Tl 6p": 19, "Se 4p": 10, "Ge 4p": 5, "Tl 6s": 1, "the rest": 10}}, "ground_state": {"method": "r²SCAN+rVV10", "program": "our DFT code", "energy_above_hull_meV_per_atom": 0, "magnetic_order": "none"}, "notes_on_the_results": {"notes": ["Part of Tl 6p lies far down, among the s bands, which pull its lower mark down to −12.5 eV, and can pull its centre too, which comes out at −3.29 eV, so neither is given as a value.", "Part of Ge 4p lies far down, among the s bands, which pull its lower mark down to −12.6 eV, and can pull its centre too, which comes out at −6.03 eV, so neither is given as a value.", "The highest energy at which Cs 5p holds most of the states is −7.63 eV, with no empty range between that and the next filled states.", "The remaining notes are on the crystal's structure and ground state.", "The crystal's relaxation began in space group P-1 with 12 atoms in the primitive cell, and ended within 0.03 Å of the higher symmetry of space group C2/m."]}, "run_times": {"this_property": ["Our DFT code, r²SCAN+rVV10 single point with density of states (12 atoms, 80 k-points, 560-point k-mesh for the density of states): 37 s on 16 vCPUs (AMD EPYC)."]}}